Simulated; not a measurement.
{"series": "On bare β-Ga₂O₃(010), one Ga atom takes one HCOO after another", "what_changes": "their number", "about": "These values are gathered from the members' own records, and the series may have further members that aren't given here. A pair of members is compared in the methods that have both. The methods disagree on it if two put it in opposite orders, each by more than any stated margin, and it's otherwise too close to tell if one is within that margin. Signs are counted likewise. A percentage is null where the mean size is within the margin. Agreement between methods doesn't show that they're right.", "quantities": [{"quantity": "the energy to take up the last ligand from its acid, in eV", "methods_and_checks": ["A model of a step in thermal atomic layer etching. Materials and reagents are varied systematically, so this pair needn't be a known or workable etch. Each value is the energy of its equation's right side less the left, so a large positive one is a very unfavourable step. What isn't in square brackets is a gas. Each gas is the one written molecule, though some would condense or form dimers, as those of Al and Ga do strongly. Plane-wave PAW DFT, with no zero-point terms. Learned potentials proposed the structures, r²SCAN+rVV10 converged them, and any other method is a single point on those. RPBE has no dispersion term, so can put a state that dispersion binds, as it does a large adsorbed molecule, far too high. This sort missed our check against whether acetylacetone etches oxide powders continuously, a little or not at all, which tests only an order. Over 9 cases, the energy of an atom's whole removal from one flat face in r²SCAN+rVV10 put 7 of 20 like pairs (35%) in the measured order, where the mark was 75% and chance gives 50%. So these energies alone don't tell which oxides an acid etches. No other acid was tested. Split afterwards, 4 of 6 pairs of one valence were right, but only 3 of the other 14. The likely reason is that these energies lack the entropy of the gas that is used up, and so favour a metal that takes more ligands. With two or more ligands on the atom, one search alone can miss a far lower form. "], "members": [{"member": "1", "note": "[surface] + HCOOH → [Ga with 1 HCOO, 1 H]. The whole face can rebuild to a lower form.", "r²SCAN+rVV10": -3.54, "HSE06-D3(BJ)": -3.45, "rev-vdW-DF2": -3.06, "RPBE": -2.28, "ωB97M-V": -3.49}, {"member": "2", "note": "[Ga with 1 HCOO, 1 H] + HCOOH → [Ga with 2 HCOO, 2 H]. With 2 HCOO, 1 of the surface's own O has changed site. That state's energy includes this, on which the methods can differ much. By a learned potential, the surface with 2 HCOO on its Ga atom and 2 H on its O atoms is metastable by about 0.4 eV. The whole face can rebuild to a lower form.", "r²SCAN+rVV10": -3.0, "HSE06-D3(BJ)": -2.85, "rev-vdW-DF2": -2.53, "RPBE": -1.65, "ωB97M-V": -3.02}, {"member": "3", "note": "[Ga with 2 HCOO, 2 H] + HCOOH → [Ga with 3 HCOO, 3 H]. With 2 HCOO, 1 of the surface's own O has changed site. That state's energy includes this, on which the methods can differ much. With 3 HCOO, 1 of the surface's own O has changed site. That state's energy includes this, on which the methods can differ much. With 3 HCOO, the Ga atom has moved 3.8 Å from its site, and is already partly removed. By a learned potential, the surface with 3 HCOO on its Ga atom and 3 H on its O atoms is metastable by about 0.5 eV. The whole face can rebuild to a lower form.", "r²SCAN+rVV10": -1.97, "HSE06-D3(BJ)": -1.83, "rev-vdW-DF2": -1.7, "RPBE": -1.25, "ωB97M-V": -1.85}], "agreement": {"margin": 0.03, "all methods but RPBE": {"on_each_member's_sign": {"agree": 3, "disagree": 0}, "on_each_pair's_order": {"agree": 3, "disagree": 0}}, "all methods": {"on_each_member's_sign": {"agree": 3, "disagree": 0}, "on_each_pair's_order": {"agree": 3, "disagree": 0}}, "HSE06-D3(BJ) against r²SCAN+rVV10": {"on_each_member's_sign": {"agree": 3, "disagree": 0}, "on_each_pair's_order": {"agree": 3, "disagree": 0}, "mean_difference": 0.127, "mean_absolute_difference_as_percent_of_the_mean_size": 4.5, "mean_absolute_difference_in_changes_between_members_as_percent_of_their_mean_size": 3.8}, "rev-vdW-DF2 against r²SCAN+rVV10": {"on_each_member's_sign": {"agree": 3, "disagree": 0}, "on_each_pair's_order": {"agree": 3, "disagree": 0}, "mean_difference": 0.407, "mean_absolute_difference_as_percent_of_the_mean_size": 14.3, "mean_absolute_difference_in_changes_between_members_as_percent_of_their_mean_size": 13.4}, "ωB97M-V against r²SCAN+rVV10": {"on_each_member's_sign": {"agree": 3, "disagree": 0}, "on_each_pair's_order": {"agree": 3, "disagree": 0}, "mean_difference": 0.05, "mean_absolute_difference_as_percent_of_the_mean_size": 2.2, "mean_absolute_difference_in_changes_between_members_as_percent_of_their_mean_size": 8.9}, "RPBE against r²SCAN+rVV10": {"on_each_member's_sign": {"agree": 3, "disagree": 0}, "on_each_pair's_order": {"agree": 3, "disagree": 0}, "mean_difference": 1.11, "mean_absolute_difference_as_percent_of_the_mean_size": 39.1, "mean_absolute_difference_in_changes_between_members_as_percent_of_their_mean_size": 40.1}}}]}